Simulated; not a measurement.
{"formula": "Na3PaTi2S6", "space_group": "C2/m", "property": "effective masses", "method": {"name": "r²SCAN without spin–orbit coupling or phonons, as the bare bands' conductivity masses, averaged over each edge's carriers at 300 K", "program": "The DFT code and BoltzTraP2 26.3.1"}, "notes": ["A carrier's mass is the harmonic mean over directions.", "The distance to the next band is the least at one k-point, among the states within 0.1 eV of the edge.", "The masses are averaged over magnetic domains.", "The moments are held in their order, which a real crystal may have lost at 300 K. Another order, even of nearly the same energy, can halve or double a heavy mass.", "In reality an actinide's 5f bands are much changed by spin–orbit coupling and by correlation, which are left out, so the figures for any edge that is made of them are only a rough guide.", "The remaining notes are on the crystal's structure and ground state.", "Few compounds of Pa have been made, so a missing competing phase is likelier than usual.", "A partly filled 5f shell has several states in r²SCAN, and a calculation can end in one that is up to 0.1 eV per atom above the lowest, with another gap and another ranking of the magnetic orders.", "r²SCAN puts the filled 5f levels of protactinium too high and the empty ones too low, so the real gap may be much wider than r²SCAN's.", "r²SCAN can choose the wrong magnetic order, or give one to a crystal that really has none."], "caution": "Some of these results are doubtful; see the notes after them.", "values": {"electron_mass_mₑ": 5.5, "electron_masses_by_direction_mₑ": {"along b": 3.8, "at 12° from a": 4.7, "at 12° from the normal to the ab plane": 14}, "electron_density_of_states_mass_mₑ": 6.4, "effective_density_of_conduction_states_at_300_K_per_cm3": 4.1e+20, "distance_to_the_next_conduction_band_of_its_spin_eV": 0.06, "hole_mass_mₑ": 5.5, "hole_masses_by_direction_mₑ": {"along b": 3.3, "at 7° from the normal to the bc plane": 5.9, "at 7° from c": 14}, "hole_density_of_states_mass_mₑ": 7.2, "effective_density_of_valence_states_at_300_K_per_cm3": 4.9e+20, "distance_to_the_next_valence_band_of_its_spin_eV": 0.0}, "structure": {"cell": {"a": 6.474, "b": 11.195, "c": 6.998, "beta": 107.85}, "sites": [["Na", "2a", 0, 0, 0], ["Na", "4g", 0, 0.3356, 0], ["Pa", "2d", 0, 0.5, 0.5], ["Ti", "4h", 0, 0.17, 0.5], ["S", "4i", 0.2262, 0, 0.7191], ["S", "8j", 0.2517, 0.1736, 0.2796]], "relaxed_in": "r²SCAN", "starting_structure": "a calculated one from the Alexandria database"}, "ground_state": {"method": "r²SCAN", "program": "dft", "energy_above_hull_meV_per_atom": 19, "magnetic_order": "antiferromagnetic"}, "notes_on_the_results": {"notes": ["The gap of these bands, 0.35 eV, is well under HSE06's, 1.25, so their edges may be other states than the real ones, or have other shapes.", "The real crystal may be a metal, without these band edges.", "The magnetic cell is twice as large as the crystal's primitive cell. That folds the bands, so the next band can be the same one, brought from another wavevector.", "The remaining notes are on the crystal's structure and ground state.", "The ground state's moments on protactinium are the spins alone, without the orbital moments that spin–orbit coupling brings. The real moments on protactinium, and their order, may be quite different, or they may vanish.", "In its magnetic order, a distortion strains the crystal by up to 0.3% and shifts atoms by up to 0.06 Å, which is averaged out in the structure that is given."], "on_the_method": {"known_error": "We have no test on magnets or on bands as narrow as its electrons' and holes', whose masses depend strongly on the functional, and whose real carriers often hop as small polarons."}}, "run_times": {"this_property": ["r²SCAN single point with band energies, 6 runs (24 atoms, 256 k-points, spin-polarised): from 63 s (bands at 1 k-point) to 2.6 min (bands at 292 k-points) on 16 vCPUs (Intel Xeon), summing to 12 min.", "BoltzTraP2, band interpolation and Boltzmann transport (24 atoms, 20 bands, 416 irreducible k-points): 11 s on 4 vCPUs (AMD EPYC).", "Together these used 3.1 vCPU-hours."]}}